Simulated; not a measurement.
{"formula": "Nb6NiPd", "space_group": "I4/mmm", "property": "orbital make-up of the electronic states", "method": {"name": "r²SCAN, with Löwdin's projections of the states", "program": "our DFT code", "known_error": "In our tests on 61 crystals, our DFT code and VASP agreed within 0.05 eV on a centre and 1 point on a share nine times in ten, but another choice of orbitals often changes a share by 10 to 60% of itself, and typically moves a centre by 0.1 eV, or by 0.3 for an early metal's d and 0.7 for a metal's p."}, "notes": ["Our DFT code projects the states on free atoms' orbitals, made orthogonal by Löwdin's method, and our own script averages over energy, so counts and shares are approximate.", "A shell's centre is the mean energy of the middle 80% of its filled states, over all its element's atoms, and its marks are the means around their 10% and 90% points. Its count includes its share of the bonds, so a formally empty shell has one too.", "Energies are from the Fermi level, and states are counted down to −12 eV, or −17 for Nb 4d. A shell may have gaps between its marks, so its centre is a mean and needn't be a level. Weight in a distant band can pull a mark far out, and the centre too.", "Densities of states are of both spins, and are converged to about 5%, except beside narrow peaks and in dips. Those at the Fermi level are averaged over about 0.1 eV, so beside a steep edge they take in its tail.", "The rest of the states lies in shells that aren't named, such as most elements' outer s, or in no orbital, as between the atoms. Most metals' empty p shells aren't projected on, so their neighbours' counts and shares take in part of that weight."], "caution": "The crystal's structure or ground state is in some doubt; see the notes after the results.", "structure": {"cell": {"a": 4.667, "c": 12.312}, "sites": [["Nb", "4e", 0, 0, 0.2477], ["Nb", "8g", 0, 0.5, 0.124], ["Ni", "2a", 0, 0, 0], ["Pd", "2b", 0, 0, 0.5]], "relaxed_in": "r²SCAN", "starting_structure": "a calculated one from the Alexandria database"}, "values": {"filled_shells": {"Nb 4d": {"electrons_per_atom": 4.2, "centre_eV": -2.07, "lower_mark_eV": -4.2, "upper_mark_eV": -0.5}, "Ni 3d": {"electrons_per_atom": 8.8, "centre_eV": -2.01, "lower_mark_eV": -3.1, "upper_mark_eV": -0.8}, "Pd 4d": {"electrons_per_atom": 9.1, "centre_eV": -4.04, "lower_mark_eV": -4.7, "upper_mark_eV": -1.8}}, "states_at_the_fermi_level_per_eV_per_atom": 1.02, "mean_states_per_eV_per_atom_in_ranges_from_the_fermi_level": {"−1.5 to 0 eV": 1.19, "−0.3 to 0 eV": 1.0, "0 to 0.3 eV": 1.01, "0 to 1.5 eV": 0.87}, "shares_at_the_fermi_level_percent": {"Nb 4d": 73, "Ni 3d": 11, "Pd 4d": 5, "the rest": 11}, "states_at_the_fermi_level_per_eV_per_atom_of_its_element": {"Nb 4d": 1.0, "Ni 3d": 0.89, "Pd 4d": 0.45}}, "ground_state": {"method": "r²SCAN", "program": "our DFT code", "energy_above_hull_meV_per_atom": 109, "magnetic_order": "antiferromagnetic", "kind_of_order_is_decided_in_this_method": false}, "notes_on_the_results": {"notes": ["Within 1.5 eV of the Fermi level the density of states, per eV and atom and averaged over about 0.1 eV, is highest (1.76) at the lower end of that range. Within 1.5 eV of the Fermi level it is lowest (0.47) at +0.75 eV.", "The remaining notes are on the crystal's structure and ground state.", "The magnetic order is undecided, since the lowest states are too close to rank with confidence. Only some starts reach its moments, and DFT often gives such a metal moments that the real one lacks, so this one's may not be real."]}, "run_times": {"this_property": ["Our DFT code, r²SCAN single point with density of states (16 atoms, 192 k-points, 1,176-point k-mesh for the density of states, spin-polarised): 52 s on 16 vCPUs (AMD EPYC)."]}}